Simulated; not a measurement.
{"formula": "PdS6Br2", "space_group": "P-1", "property": "orbital make-up of the electronic states", "method": {"name": "r²SCAN+rVV10, with Löwdin's projections of the states", "program": "our DFT code", "known_error": "In our tests on 61 crystals, our DFT code and VASP agreed within 0.05 eV on a centre and 1 point on a share nine times in ten, but another choice of orbitals often changes a share by 10 to 60% of itself, and typically moves a centre by 0.1 eV, or by 0.3 for an early metal's d and 0.7 for a metal's p."}, "notes": ["Our DFT code projects the states on free atoms' orbitals, made orthogonal by Löwdin's method, and our own script averages over energy, so counts and shares are approximate.", "A shell's centre is the mean energy of the middle 80% of its filled states, over all its element's atoms, and its marks are the means around their 10% and 90% points. Its count includes its share of the bonds, so a formally empty shell has one too.", "Energies are from the valence-band top, and states are counted down to −12 eV, or −17 for S 3p and Br 4p. A shell may have gaps between its marks, so its centre is a mean and needn't be a level. Weight in a distant band can pull a mark far out, and the centre too.", "The shares of the highest filled and the lowest empty state are means over any states that are degenerate with them. Those within 0.3 eV can differ, since a flatter band nearby can outweigh that state.", "The rest of the states lies in shells that aren't named, such as most elements' outer s, or in no orbital, as between the atoms. Most metals' empty p shells aren't projected on, so their neighbours' counts and shares take in part of that weight.", "These states are calculated without spin–orbit coupling, which would split Br 4p.", "The remaining notes are on the crystal's structure and ground state.", "In our tests on compounds of Rh, Ir, Pd, Pt or Au with oxygen or a halogen, the gap in r²SCAN+rVV10 was typically 30 to 50% narrower than HSE06's, which may itself be too wide."], "structure": {"cell": {"a": 4.262, "b": 7.251, "c": 7.703, "alpha": 64.25, "beta": 85.54, "gamma": 82.88}, "sites": [["Pd", "1a", 0, 0, 0], ["S", "2i", 0.0601, 0.513, 0.7399], ["S", "2i", 0.1373, 0.2373, 0.4902], ["S", "2i", 0.1429, 0.7264, 0.2859], ["Br", "2i", 0.4073, 0.832, 0.8572]], "relaxed_in": "r²SCAN+rVV10", "starting_structure": "a calculated one, made by putting other elements into a structure from the Materials Project or the Crystallography Open Database and relaxing it with the learned potential PET-OMat"}, "values": {"filled_shells": {"Pd 4d": {"electrons_per_atom": 8.9, "centre_eV": -2.44, "lower_mark_eV": -4.9, "upper_mark_eV": -0.6}, "S 3p": {"electrons_per_atom": 4.0, "centre_eV": null, "lower_mark_eV": null, "upper_mark_eV": -1.0}, "Br 4p": {"electrons_per_atom": 5.4, "centre_eV": -2.05, "lower_mark_eV": -4.3, "upper_mark_eV": -0.6}}, "shares_within_0.3_eV_of_the_valence_band_top_percent": {"Br 4p": 39, "Pd 4d": 32, "S 3p": 25, "the rest": 4}, "shares_within_0.3_eV_of_the_conduction_band_bottom_percent": {"S 3p": 33, "Pd 4d": 32, "Br 4p": 25, "the rest": 10}, "shares_of_the_highest_filled_state_percent": {"S 3p": 66, "Br 4p": 16, "Pd 4d": 13, "the rest": 5}, "shares_of_the_lowest_empty_state_percent": {"S 3p": 38, "Pd 4d": 30, "Br 4p": 18, "the rest": 14}}, "ground_state": {"method": "r²SCAN+rVV10", "program": "our DFT code", "energy_above_hull_meV_per_atom": 10, "magnetic_order": "none"}, "notes_on_the_results": {"notes": ["Part of S 3p lies far down, among the s bands, which pull its lower mark down to −9.0 eV, and can pull its centre too, which comes out at −4.00 eV, so neither is given as a value."]}, "run_times": {"this_property": ["Our DFT code, r²SCAN+rVV10 single point with density of states (9 atoms, 96 k-points, 936-point k-mesh for the density of states): 26 s on 16 vCPUs (Intel Xeon)."]}}